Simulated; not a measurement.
{"formula": "RbDyS2", "space_group": "R-3m", "property": "point defect", "of": {"defect": "interstitial H"}, "method": {"name": "r²SCAN+rVV10 supercell at one k-point, searched from several starting structures in PBEsol, corrected for its size, and set against HSE06's band edges", "program": "VASP 6.6.1, with our DFT code for the band edges and the permittivity, and pydefect 0.10.1 for the correction", "known_error": "Hydrogen's levels were 0.07 eV from measured ones on average in eight semiconductors, though in wide gaps it came out deep where a shallow state is also seen; formation energies were 0.5 eV off for Schottky and Frenkel pairs, nearly all in halides, and a like calculation of neutral oxygen vacancies was 0.8 eV off."}, "notes": ["Charges from +1 to −1 were calculated, in a supercell of 48 atoms whose images lie 11.3 Å apart. There, at one mean-value k-point, away from Γ, VASP relaxed ten defect structures with PBEsol, and then, with r²SCAN+rVV10, the best at each charge that the defect held. A relaxation stops, often at its first step in the second functional, once it is predicted to gain under 4 meV more in the first or 8 meV in the second, and that gain is counted. One that runs out of steps may have up to 50 meV left. The size correction (after Kumagai and Oba) uses a static permittivity of 7.3 to 13.0 by axis.", "H₂ is taken as no richer than at 1000 K and 1 bar, and all else is at 0 K. Steam and hydrogen's other gaseous compounds are counted only as solids at 0 K, so in a crystal that hydrogen reduces easily the true formation energy is higher.", "Only its likeliest places were calculated, so a lower one may have been missed. Only the nearest neighbours are listed, so longer bonds may be left out. HSE06 often makes so wide a gap too narrow, by a few tenths of an eV or, in the widest, by over 2 eV, so levels may lie further from one edge or both than is given, and one just inside the true gap may be missed. The edges' error also passes into the formation energies of charged states, and of those with a shallow or localised carrier.", "The remaining notes are on the crystal's structure and ground state.", "Dy is calculated as trivalent, with its 4f electrons held in the core, so their moment and levels are left out. Its PAW file is pslibrary's, regenerated with an added f projector that was set by agreement with VASP.", "The gap in r²SCAN+rVV10 is usually too narrow, but the 4f levels that are left out, above all Pr's and Tb's, can really lie inside a wide gap, and make the real one narrower still."], "structure": {"cell": {"a": 4.036, "c": 22.828}, "sites": [["Rb", "3a", 0, 0, 0], ["Dy", "3b", 0, 0, 0.5], ["S", "6c", 0, 0, 0.2312]], "relaxed_in": "r²SCAN+rVV10", "starting_structure": "a measured one from the Crystallography Open Database"}, "values": {"host_band_gap_eV": 3.19, "stable_charges": [1, -1], "transition_levels": [{"charges": "+1/-1", "above_valence_band_eV": 2.05, "below_conduction_band_eV": 1.14}], "formation_energy_with_fermi_level_at_valence_band_top_eV": {"+1": 0.09, "-1": 4.19}, "formation_energy_with_fermi_level_in_mid_gap_eV": 1.69, "growth_for_these_energies": {"favours_the_defect": "most", "chemical_potentials_from_elements_at_0_K_eV": {"H": -0.71}, "in_equilibrium_with": ["H₂ gas at 1000 K and 1 bar"]}}, "ground_state": {"method": "r²SCAN+rVV10", "program": "our DFT code", "energy_above_hull_meV_per_atom": 0, "magnetic_order_without_4f_moments": "none"}, "notes_on_the_results": {"notes": ["Aligned by the mean electrostatic potential, HSE06's valence-band top lies 0.36 eV below r²SCAN+rVV10's, and its conduction-band bottom 0.23 eV above r²SCAN+rVV10's, whose gap is 2.61 eV with the supercell's settings. The 4f electrons of Dy are held in the core, so any band edge, level or trapping that they would bring is left out. Unless it is said below, a deep level stays put while those edges move, so its depth changes by that edge's shift.", "The level (+1/−1) takes more than one electron at once (negative U), and there the charge 0 lies 0.19 eV higher with its electron self-trapped (and its self-interaction taken out).", "At a charge of +1, it has 1 S at 1.33 Å. At a charge of −1, it has 1 Dy at 2.08 Å and 3 Rb at 2.62 Å.", "The following capture's numbers are only for information, and aren't settled, since one of its two states is never stable. At a charge of 0 the defect can capture a hole from the valence-band top, which frees 2.24 eV. The atoms then move, by 4.5 amu^½ Å in mass-weighted distance, and give 1.49 eV to phonons, so the emission peaks at 0.75 eV. Of that relaxation, 0.21 eV is the correction for the cell's size, mostly for the ions' polarisation beyond it. The motion and its forces are only those within the cell. By the forces that set off that motion, the phonons' mean energy is 105 meV, and so the Huang–Rhys factor is 14. That makes the band 0.93 eV wide at half its height in the cold, and 0.95 eV at 300 K. The two states' parabolas cross 0.09 eV up, which is the classical barrier to capture without light. Any error in HSE06's gap passes into these energies. This capture is at the level (+1/0), 2.24 eV above the valence-band top and 0.96 eV below the conduction-band bottom. That isn't among the levels above, since the state at a charge of 0 misses being stable by 0.19 eV where it comes nearest. In that state the electron traps itself. 29% of its orbital is on one S, with 20% on one H and 12% on one Dy nearby. The S's bond to H, of 1.33 Å, lengthens by 0.42 Å, its 3 bonds to Dy, of 2.88 to 3.09 Å, shorten by between 0.09 and 0.23 Å, and its 3 bonds to Rb, of 3.27 to 3.36 Å, change by between −0.03 and +0.01 Å.", "With the Fermi level at the valence-band top, the formation energy is 2.33 eV at a charge of 0. By these runs that charge is never stable."]}, "run_times": {"this_property": ["Our DFT code, r²SCAN single point, 2 runs (4 atoms): 5 s (100 k-points) and 6 s (432 k-points) on 4 vCPUs (AMD EPYC).", "Our DFT code, r²SCAN single point with band energies, 3 runs (4 atoms): from 5 s (100 k-points, bands at 8 k-points) to 6 s (196 k-points, bands at 4 k-points) on 4 vCPUs (AMD EPYC), summing to 17 s.", "Our DFT code, HSE06 single point (4 atoms, 100 k-points): 11 s on 16 vCPUs (AMD EPYC).", "Our DFT code, r²SCAN DFPT Γ-point phonons, permittivity and Born charges with their ground state (4 atoms, 100 k-points, 240-point k-mesh for the field's response in a reduced basis, 1,400-point k-mesh for the sum of the electric susceptibility): 2.7 min on 4 vCPUs (AMD EPYC).", "pydefect, finite-size charge corrections, 15 runs: 2 to 3 s each on 4 vCPUs (AMD EPYC), summing to 31 s.", "Its runs, timed or not, include those on the perfect crystal, and any on an element, but not those behind its hull of competing phases."]}}